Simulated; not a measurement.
{"formula": "ZrCl4", "space_group": "P2/c", "property": "relaxed structure and ground state", "method": {"name": "r²SCAN+rVV10", "program": "dft", "in_general": "The crystal is relaxed with density functional theory in a plane-wave PAW code, using r²SCAN+rVV10, with spin. That is r²SCAN, a meta-GGA functional, with the nonlocal rVV10 term for dispersion forces. DFT starts from a learned potential's guess (PET-MAD or PET-OMat) where that lies near the starting structure, and from the starting structure too where the guess goes far. A few collinear magnetic orders are tried wherever a moment survives, and the relaxation keeps the starting symmetry unless such an order lowers it. All this is at 0 K, for perfectly ordered crystals, without zero-point energy, spin–orbit coupling or a Hubbard U.", "caveats": ["A structure of 1931 has it as cubic. This is the accepted monoclinic one, with chains of octahedra."]}, "structure": {"cell": {"a": 6.307, "b": 7.341, "c": 6.214, "beta": 109.05}, "sites": [["Zr", "2e", 0, 0.1672, 0.25], ["Cl", "4g", 0.2306, 0.1093, 0.9973], ["Cl", "4g", 0.2572, 0.3684, 0.4852]], "relaxed_in": "r²SCAN+rVV10", "starting_structure": "a measured one from the Crystallography Open Database", "before_relaxation": {"space_group": "P2/c", "cell": {"a": 6.361, "b": 7.407, "c": 6.256, "beta": 109.3}, "sites": [["Zr", "2e", 0, 0.1641, 0.25], ["Cl", "4g", 0.2263, 0.1076, 0.9978], ["Cl", "4g", 0.2552, 0.3629, 0.4795]]}}, "values": {"volume_Å3_per_atom": 27.19, "density_g_per_cm3": 2.85, "formation_energy_eV_per_atom": -2.161, "cohesive_energy_eV_per_atom": 4.41, "band_gap_eV": 3.92, "least_direct_gap_eV": 3.94, "magnetic_order": "none"}, "measured": ["Measured at an unlisted temperature: a = 6.361 Å, b = 7.407 Å, c = 6.256 Å and β = 109.30° (Krebs, Zeitschrift für anorganische und allgemeine Chemie 378, 263, 1970; COD 1537550). The relaxed volume is 2.2% smaller. In the measured cell, the relaxed fractional coordinates put every atom within 0.06 Å of its measured place."], "notes_on_the_results": {"notes": ["Relaxed ZrCl₄: space group P2/c, 10 atoms in the primitive cell, 27.19 Å³ per atom, 2.85 g/cm³", "Neighbours: Zr has 6 Cl (2 at 2.32, 2 at 2.50 and 2 at 2.67 Å) [ZrCl₆ octahedron, uneven bonds, angles 80 to 101°]. Cl1 has 2 Zr at 2.50 and 2.67 Å (100° apart). Cl2 has 1 Zr at 2.32 Å. The shortest Zr–Zr distance is 3.96 Å.", "The strongest bonds, judged by their lengths, form chains, and the shortest contact between those is Cl–Cl at 3.57 Å.", "Formation energy: −2.161 eV per atom, from ω-Zr (space group P6/mmm, lower in r²SCAN+rVV10 than its usual form) and Cl₂ molecules.", "Cohesive energy: 4.41 eV per atom, from free atoms. The elements' own are Zr 5.98, Cl 1.31. The calculated values leave out spin–orbit coupling, which lowers the cohesive energy of this crystal by 0.05 eV per atom, to 4.36. That estimate has only the changes in the elements' own cohesive energies.", "Magnetism: no moments survive from a start with parallel spins.", "Band gap (r²SCAN+rVV10): 3.92 eV, indirect, from Γ to a point near k = (0.34, 0, −0.47). The least direct gap is 3.94 eV, at a point near k = (0.36, 0, −0.44). Here k is in the reciprocal axes of the conventional cell."]}, "run_times": {"this_calculation": ["r²SCAN+rVV10 single point (10 atoms, 36 k-points, spin-polarised): 10 s on 4 vCPUs (AMD EPYC).", "r²SCAN+rVV10 relaxation, 2 runs (10 atoms): 7 s (36 k-points, 8 steps) and 8 s (144 k-points, 2 steps) on 16 vCPUs.", "r²SCAN+rVV10 single point with band energies (10 atoms, 45 k-points, bands at 86 k-points): 8 s on 16 vCPUs (AMD EPYC).", "r²SCAN+rVV10 single point with band energies, 3 runs (10 atoms, 45 k-points): from 8 s (bands at 10 k-points) to 10 s (bands at 25 k-points) on 4 vCPUs (AMD EPYC), summing to 27 s.", "Together these used 8.6 vCPU-minutes."]}}